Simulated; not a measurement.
{"formula": "Ca2RuPt3Si4", "space_group": "P-4m2", "property": "orbital make-up of the electronic states", "method": {"name": "r²SCAN, with Löwdin's projections of the states", "program": "our DFT code", "known_error": "In our tests on 61 crystals, our DFT code and VASP agreed within 0.05 eV on a centre and 1 point on a share nine times in ten, but another choice of orbitals often changes a share by 10 to 60% of itself, and typically moves a centre by 0.1 eV, or by 0.3 for an early metal's d and 0.7 for a metal's p."}, "notes": ["Our DFT code projects the states on free atoms' orbitals, made orthogonal by Löwdin's method, and our own script averages over energy, so counts and shares are approximate.", "A shell's centre is the mean energy of the middle 80% of its filled states, over all its element's atoms, and its marks are the means around their 10% and 90% points. Its count includes its share of the bonds, so a formally empty shell has one too.", "Energies are from the Fermi level, and states are counted down to −12 eV, or −17 for Si 3p. A shell may have gaps between its marks, so its centre is a mean and needn't be a level. Weight in a distant band can pull a mark far out, and the centre too.", "Densities of states are of both spins, and are converged to about 5%, except beside narrow peaks and in dips. Those at the Fermi level are averaged over about 0.1 eV, so beside a steep edge they take in its tail.", "The rest of the states lies in shells that aren't named, such as most elements' outer s, or in no orbital, as between the atoms. Most metals' empty p shells aren't projected on, so their neighbours' counts and shares take in part of that weight.", "The empty d shell of Ca is projected on for the shares, and not for the counts.", "The d shell of Ca is wide enough to take in part of the neighbours' states, so its weight at the Fermi level can be too high.", "These states are calculated without spin–orbit coupling, which would split Pt 5d."], "values": {"filled_shells": {"Ru 4d": {"electrons_per_atom": 7.6, "centre_eV": -2.54, "lower_mark_eV": -5.4, "upper_mark_eV": -1.0}, "Pt 5d": {"electrons_per_atom": 9.0, "centre_eV": -4.53, "lower_mark_eV": -6.5, "upper_mark_eV": -2.3}, "Si 3p": {"electrons_per_atom": 3.0, "centre_eV": -4.04, "lower_mark_eV": -7.2, "upper_mark_eV": -0.7}}, "states_at_the_fermi_level_per_eV_per_atom": 0.39, "mean_states_per_eV_per_atom_in_ranges_from_the_fermi_level": {"−1.5 to 0 eV": 0.45, "−0.3 to 0 eV": 0.35, "0 to 0.3 eV": 0.33, "0 to 1.5 eV": 0.38}, "shares_at_the_fermi_level_percent": {"Si 3p": 37, "Ca 3d": 20, "Pt 5d": 16, "Ru 4d": 13, "the rest": 15}, "states_at_the_fermi_level_per_eV_per_atom_of_its_element": {"Ca 3d": 0.39, "Ru 4d": 0.5, "Pt 5d": 0.21, "Si 3p": 0.36}}, "structure": {"cell": {"a": 4.132, "c": 10.014}, "sites": [["Ca", "2g", 0, 0.5, 0.2512], ["Ru", "1a", 0, 0, 0], ["Pt", "1b", 0.5, 0.5, 0], ["Pt", "2g", 0, 0.5, 0.6286], ["Si", "1c", 0.5, 0.5, 0.5], ["Si", "1d", 0, 0, 0.5], ["Si", "2g", 0, 0.5, 0.8741]], "relaxed_in": "r²SCAN", "starting_structure": "a calculated one from the Alexandria database"}, "ground_state": {"method": "r²SCAN", "program": "our DFT code", "energy_above_hull_meV_per_atom": 0, "magnetic_order": "none"}, "notes_on_the_results": {"notes": ["Within 1.5 eV of the Fermi level the density of states, per eV and atom and averaged over about 0.1 eV, is highest (0.63) at −1.45 eV. Within 1.5 eV of the Fermi level it is lowest (0.25) at +0.40 eV."]}, "run_times": {"this_property": ["Our DFT code, r²SCAN single point with density of states, 2 runs (10 atoms, 324 k-points, 1,792-point k-mesh for the density of states): 30 to 35 s each on 16 vCPUs (AMD EPYC).", "Of these, the runs added for the analysis of the shells (methods run: r²SCAN) used 8.0 vCPU-minutes.", "Of these, the runs added for the analysis of the Fermi level (methods run: r²SCAN) used 9.3 vCPU-minutes.", "A calculation may also rest on runs that weren't added for it."]}}